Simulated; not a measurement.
{"material": "amorphous SiO₂/largely crystalline HfO₂ with an oxide layer of 75% U and 25% Be", "family": "dipole layers between amorphous silica and largely crystalline hafnia", "design": {"dopant": "Be", "codopant": "U", "share": 75}, "added_cations_1e14_per_cm2": {"Be": 1.81, "U": 5.44}, "method": "Learned potentials made this structure. NEP89 quenched the two films, and PET-MAD relaxed them, and then, with every mass set to 25 u, melted the middle of the stack at 5000 K, held it at 3200 K for 4.5 ps, cooled it to 1400 K in 9 ps and then to 100 K, and relaxed it. r²SCAN at 500 eV (PAW, Γ point, dipole correction) then relaxed it for up to 12 steps, towards 0.12 eV/Å. Atoms tagged 0 stayed where the potentials put them, and those tagged 2 moved as one body. The undoped stacks' and crystalline oxides' values were calculated beforehand in the DFT code, with the same PAW files. A threshold shift is the vacuum step of a blank, which is the same stack with a layer of HfO₂, less this stack's.", "check_against_measurements": "This method missed its check: for six elements, differences between mean shifts were 0.32 V off, where 0.25 was allowed and predicting no change gives 0.44. That supports a large change's direction, and not its size. The other quantities are unchecked. No measured shift was compared for Be. No measured shift was compared for U.", "limits": "There is no silicon channel, gate metal or fixed charge, and the layer was put at the interface by hand. The potentials have no explicit long-range electrostatics. PET-MAD's energies favour large dipoles more than r²SCAN's do, so it probably exaggerates differences between layers. The slab's free faces can set its gap. The melt's height is fixed by an assumed volume for each oxide, which the added thickness mostly repeats.", "note": "This is one small glass. Its step scatters from glass to glass by 0.6 to 1.2 V, depending on the layer, so only the mean of many is a prediction. A state's shares are as the DFT code divides it among the atoms, and another division would give other shares.", "zero_of_the_shifts": "The blank only adds HfO₂ to HfO₂, which should shift nothing, yet its vacuum step lies 0.26 ± 0.05 V from that of the stack with no layer, for an unknown cause. So the zero of these shifts is unsure by about that much, and those from the blank were mostly more negative than the measured ones. This layer's mean shift is negative from the blank and positive from the stack with no layer, so the calculation doesn't show which way it moves a threshold.", "threshold_shift_of_all_cells_V": {"mean": -0.044, "standard_error": 0.062, "cells": 123, "mean_from_the_stack_with_no_layer": 0.228}, "r2SCAN": {"vacuum_step_hafnia_less_silica_eV": -2.014, "slab_gap_eV": 1.569, "highest_filled_state_shares": {"O": 0.89, "Si": 0.02, "Hf": 0.01, "U": 0.08, "Be": 0.01}, "lowest_empty_state_shares": {"O": 0.14, "Si": 0.0, "Hf": 0.01, "U": 0.85, "Be": 0.0}, "threshold_shift_V": 0.087, "largest_force_left_eV_per_angstrom": 1.808, "dopants": {"Be": {"effective_coordination_number": 3.88, "oxygen_bond_angstrom": 1.646, "share_of_its_oxygens_on_Si": 0.38, "share_of_its_oxygens_on_Hf": 0.5}, "U": {"effective_coordination_number": 4.74, "oxygen_bond_angstrom": 2.021, "share_of_its_oxygens_on_Si": 0.15, "share_of_its_oxygens_on_Hf": 0.46}}, "Si_O_Si_bridges": 43, "oxygens_on_one_Si": 10, "O_O_bonds": 0}, "structure_from_the_learned_potentials": {"cell_angstrom": [10.5, 10.5, 30.0], "elements": "O O O O Si O O Si Si Si O O Si O O O O Si Si O O O O O Si Si O Si O O O O O Si Si Si O Si Si Si Si O O O O O O Si O O O O O O O O O O Si Si Si O O Si O O Si O O O Si O O O O O Hf O O Hf O O O O Hf O O O O O O O Hf O Hf O Hf O O Hf O O Hf Hf Hf Hf O Hf Hf O O Hf O O Hf O O O O O O Hf Hf O Hf O O O O O Hf Hf Hf O O Hf O Hf O O Hf O O O O U O U O U U O O U U O O O O O O O O Be O O O O O O Be O", "tags": "1011010000011000100100010110010101111111100011011001010111101110100100012111122221221221111122111222111211122112121221212111211212122222122112221111111111111111111111111111", "positions_angstrom": [[2.676, 6.926, 10.127], [8.428, 9.501, 7.512], [1.171, 2.556, 9.75], [0.861, 5.795, 13.753], [6.46, 1.243, 6.036], [2.224, 6.892, 16.258], [7.334, 5.438, 5.753], [0.918, 10.482, 6.55], [5.293, 10.36, 8.28], [8.407, 6.592, 6.211], [3.147, 2.494, 6.119], [3.648, 4.676, 17.109], [7.618, 8.551, 11.441], [2.041, 4.934, 6.089], [6.105, 4.55, 8.002], [6.341, 0.931, 7.628], [5.212, 0.095, 9.841], [0.314, 2.493, 8.362], [7.405, 8.448, 8.208], [1.907, 9.87, 10.122], [0.814, 1.424, 7.272], [8.409, 8.034, 5.38], [5.873, 8.886, 7.819], [4.723, 5.236, 10.17], [0.693, 5.272, 6.956], [5.112, 10.303, 12.667], [7.343, 6.968, 11.781], [3.574, 0.929, 6.164], [9.287, 2.164, 8.756], [5.304, 2.749, 9.788], [3.861, 0.274, 7.64], [3.672, 9.814, 12.167], [2.281, 0.068, 5.652], [0.566, 9.418, 9.336], [0.808, 9.385, 14.128], [1.205, 5.097, 12.352], [9.091, 2.31, 14.916], [1.114, 6.624, 9.76], [9.034, 1.223, 10.062], [9.46, 0.774, 15.293], [2.178, 10.155, 11.693], [7.872, 6.982, 7.703], [10.147, 10.115, 5.601], [5.003, 0.852, 5.366], [6.195, 9.187, 12.135], [0.174, 7.931, 9.785], [0.218, 3.897, 7.621], [5.879, 1.43, 10.502], [1.89, 1.23, 11.914], [9.927, 5.966, 6.186], [1.153, 6.205, 8.184], [4.572, 6.985, 12.009], [7.592, 0.254, 5.375], [2.863, 6.316, 18.902], [3.555, 4.084, 8.129], [7.466, 1.217, 10.366], [1.198, 9.218, 12.563], [5.427, 1.27, 12.034], [0.816, 2.296, 11.357], [6.264, 4.364, 6.371], [3.669, 6.06, 11.071], [9.802, 10.344, 9.703], [0.543, 5.667, 10.936], [4.898, 4.13, 9.043], [9.775, 1.788, 11.375], [6.743, 2.852, 5.921], [3.355, 4.049, 6.504], [0.84, 3.53, 12.357], [0.94, 9.397, 7.754], [4.732, 4.597, 5.815], [8.635, 9.6, 5.903], [7.564, 8.648, 9.82], [4.478, 9.546, 22.819], [5.883, 0.853, 20.377], [6.019, 7.779, 20.81], [5.773, 9.328, 18.958], [9.816, 0.802, 18.858], [7.246, 0.8, 24.579], [1.948, 9.544, 22.613], [0.706, 2.546, 24.201], [7.246, 7.802, 24.59], [8.841, 4.759, 13.278], [7.246, 4.295, 24.585], [4.803, 4.3, 24.627], [3.537, 8.414, 16.016], [4.803, 7.794, 24.63], [4.482, 2.548, 22.814], [8.494, 7.871, 20.917], [8.391, 0.809, 20.926], [10.188, 7.438, 17.235], [7.973, 4.294, 21.036], [5.866, 3.046, 19.024], [5.951, 2.547, 24.208], [9.725, 9.546, 22.822], [9.962, 4.327, 18.28], [0.714, 2.472, 18.342], [7.333, 2.484, 20.44], [4.804, 0.799, 24.63], [7.197, 6.055, 22.63], [5.95, 9.546, 24.211], [9.769, 0.708, 16.872], [3.296, 9.382, 19.229], [0.32, 6.464, 15.623], [0.701, 6.047, 24.204], [1.847, 2.58, 20.399], [1.773, 9.589, 20.482], [3.103, 0.852, 20.89], [3.363, 7.796, 23.099], [5.946, 6.047, 24.211], [1.189, 4.844, 17.311], [4.678, 2.469, 16.508], [8.61, 7.798, 23.112], [3.151, 7.707, 21.051], [7.196, 9.548, 22.626], [7.353, 6.171, 20.5], [4.48, 6.048, 22.811], [10.058, 4.3, 24.632], [6.492, 2.291, 14.09], [2.0, 7.8, 24.577], [3.176, 2.381, 18.742], [9.726, 6.05, 22.818], [1.851, 5.967, 20.546], [7.131, 9.513, 20.489], [0.582, 4.424, 20.041], [3.366, 4.298, 23.096], [0.548, 9.639, 18.861], [5.793, 5.796, 19.288], [1.953, 2.549, 22.613], [3.001, 4.251, 21.016], [2.0, 4.293, 24.57], [4.499, 7.581, 19.394], [3.368, 0.797, 23.096], [8.614, 4.299, 23.11], [10.059, 0.798, 24.63], [9.729, 2.55, 22.818], [0.705, 9.544, 24.203], [4.603, 7.661, 17.455], [8.616, 0.798, 23.108], [1.999, 0.794, 24.567], [6.266, 5.655, 16.44], [9.758, 8.0, 19.001], [1.95, 6.053, 22.617], [10.057, 7.795, 24.634], [7.202, 2.552, 22.624], [9.421, 4.98, 16.238], [6.344, 1.214, 15.559], [8.158, 10.337, 14.911], [6.058, 7.037, 13.39], [0.159, 0.356, 14.321], [2.489, 2.84, 16.903], [5.705, 4.387, 17.578], [8.483, 9.617, 18.967], [7.558, 7.696, 14.424], [4.624, 0.496, 18.774], [8.008, 4.094, 14.717], [8.844, 5.949, 19.064], [8.718, 2.684, 18.957], [2.1, 9.37, 15.055], [6.497, 0.588, 17.31], [6.296, 5.016, 13.942], [4.599, 7.537, 14.644], [3.86, 10.499, 17.069], [0.602, 0.97, 20.532], [8.656, 8.846, 14.005], [1.938, 2.95, 15.22], [7.205, 3.219, 16.396], [2.816, 5.116, 12.049], [10.181, 8.271, 14.572], [8.732, 9.129, 12.408], [5.201, 10.357, 14.287], [2.534, 5.806, 17.42], [0.672, 7.655, 20.417]]}, "structure_after_r2SCAN": {"cell_angstrom": [10.5, 10.5, 30.0], "elements": "O O O O Si O O Si Si Si O O Si O O O O Si Si O O O O O Si Si O Si O O O O O Si Si Si O Si Si Si Si O O O O O O Si O O O O O O O O O O Si Si Si O O Si O O Si O O O Si O O O O O Hf O O Hf O O O O Hf O O O O O O O Hf O Hf O Hf O O Hf O O Hf Hf Hf Hf O Hf Hf O O Hf O O Hf O O O O O O Hf Hf O Hf O O O O O Hf Hf Hf O O Hf O Hf O O Hf O O O O U O U O U U O O U U O O O O O O O O Be O O O O O O Be O", "tags": "1011010000011000100100010110010101111111100011011001010111101110100100012111122221221221111122111222111211122112121221212111211212122222122112221111111111111111111111111111", "positions_angstrom": [[2.698, 7.003, 10.108], [8.428, 9.501, 7.512], [1.174, 2.6, 9.751], [1.082, 5.905, 13.67], [6.46, 1.243, 6.036], [2.006, 6.786, 16.11], [7.334, 5.438, 5.753], [0.918, 10.482, 6.55], [5.293, 10.36, 8.28], [8.407, 6.592, 6.211], [3.147, 2.494, 6.119], [3.593, 4.809, 16.892], [7.625, 8.66, 11.422], [2.041, 4.934, 6.089], [6.105, 4.55, 8.002], [6.341, 0.931, 7.628], [5.221, 0.117, 9.842], [0.314, 2.493, 8.362], [7.405, 8.448, 8.208], [1.892, 9.958, 10.102], [0.814, 1.424, 7.272], [8.409, 8.034, 5.38], [5.873, 8.886, 7.819], [4.783, 5.316, 10.093], [0.693, 5.272, 6.956], [5.079, 10.291, 12.657], [7.449, 7.053, 11.814], [3.574, 0.929, 6.164], [9.287, 2.164, 8.756], [5.28, 2.773, 9.84], [3.861, 0.274, 7.64], [3.643, 9.814, 12.134], [2.281, 0.068, 5.652], [0.558, 9.456, 9.329], [0.771, 9.55, 14.119], [1.3, 5.136, 12.286], [9.046, 2.524, 14.865], [1.141, 6.668, 9.732], [9.032, 1.242, 10.069], [9.421, 0.993, 15.277], [2.17, 10.246, 11.663], [7.872, 6.982, 7.703], [10.147, 10.115, 5.601], [5.003, 0.852, 5.366], [6.159, 9.181, 12.104], [0.196, 7.967, 9.797], [0.218, 3.897, 7.621], [5.874, 1.445, 10.522], [1.946, 1.327, 11.917], [9.927, 5.966, 6.186], [1.153, 6.205, 8.184], [4.644, 6.992, 11.939], [7.592, 0.254, 5.375], [2.779, 6.368, 18.761], [3.555, 4.084, 8.129], [7.466, 1.244, 10.398], [1.15, 9.382, 12.562], [5.421, 1.258, 12.057], [0.826, 2.347, 11.349], [6.264, 4.364, 6.371], [3.716, 6.104, 10.983], [9.78, 10.354, 9.708], [0.59, 5.704, 10.91], [4.898, 4.13, 9.043], [9.796, 1.811, 11.375], [6.743, 2.852, 5.921], [3.355, 4.049, 6.504], [0.824, 3.6, 12.347], [0.94, 9.397, 7.754], [4.732, 4.597, 5.815], [8.635, 9.6, 5.903], [7.562, 8.672, 9.812], [4.385, 9.555, 22.734], [5.796, 0.822, 20.539], [5.899, 7.729, 20.626], [5.547, 9.485, 19.006], [9.698, 0.773, 18.886], [7.154, 0.809, 24.494], [1.856, 9.554, 22.528], [0.614, 2.556, 24.116], [7.154, 7.811, 24.505], [8.976, 5.721, 14.085], [7.154, 4.304, 24.5], [4.711, 4.31, 24.542], [3.386, 8.063, 15.659], [4.711, 7.804, 24.545], [4.39, 2.558, 22.729], [8.374, 7.86, 20.83], [8.331, 0.789, 20.805], [10.028, 7.421, 17.088], [7.846, 4.302, 20.947], [5.778, 2.816, 19.017], [5.859, 2.556, 24.122], [9.633, 9.555, 22.737], [9.861, 4.275, 18.394], [0.69, 2.375, 18.452], [7.221, 2.48, 20.397], [4.712, 0.808, 24.545], [7.105, 6.064, 22.545], [5.858, 9.555, 24.126], [9.576, 0.9, 16.88], [3.132, 9.406, 19.134], [0.036, 6.566, 15.35], [0.609, 6.056, 24.118], [1.708, 2.646, 20.37], [1.617, 9.501, 20.376], [3.09, 0.923, 20.736], [3.271, 7.806, 23.014], [5.854, 6.057, 24.126], [1.184, 4.669, 17.443], [4.654, 2.675, 16.367], [8.518, 7.808, 23.027], [3.06, 7.711, 20.945], [7.104, 9.557, 22.541], [7.239, 6.154, 20.394], [4.388, 6.058, 22.726], [9.966, 4.31, 24.547], [6.485, 2.33, 14.092], [1.907, 7.809, 24.492], [3.162, 2.815, 18.798], [9.634, 6.059, 22.733], [1.829, 5.984, 20.459], [7.013, 9.506, 20.412], [0.497, 4.42, 20.114], [3.274, 4.307, 23.01], [0.395, 9.622, 18.76], [5.728, 5.754, 19.03], [1.861, 2.558, 22.528], [2.936, 4.287, 20.954], [1.908, 4.303, 24.485], [4.376, 7.672, 19.216], [3.276, 0.806, 23.011], [8.522, 4.308, 23.025], [9.967, 0.807, 24.545], [9.637, 2.56, 22.733], [0.613, 9.554, 24.118], [4.463, 7.958, 17.278], [8.524, 0.807, 23.022], [1.907, 0.804, 24.482], [6.495, 5.49, 16.291], [9.619, 7.98, 18.86], [1.858, 6.062, 22.532], [9.965, 7.804, 24.549], [7.11, 2.562, 22.539], [9.382, 4.89, 16.432], [6.273, 1.253, 15.49], [8.164, 10.518, 14.822], [6.14, 6.996, 13.316], [0.181, 0.525, 14.407], [2.368, 2.767, 16.996], [5.485, 4.274, 17.456], [8.326, 9.591, 18.855], [7.381, 8.031, 14.396], [4.401, 0.712, 18.987], [7.987, 4.378, 14.983], [8.793, 5.947, 19.035], [8.67, 2.69, 18.971], [2.088, 9.435, 15.029], [6.076, 0.44, 17.128], [6.522, 4.867, 13.683], [4.524, 7.06, 14.487], [3.24, 11.318, 17.425], [0.56, 0.89, 20.536], [8.556, 9.111, 13.937], [1.735, 2.715, 15.346], [7.106, 3.12, 16.569], [2.892, 5.083, 11.912], [10.123, 8.426, 14.489], [8.7, 9.334, 12.357], [5.108, 10.274, 14.291], [2.361, 5.779, 17.325], [0.562, 7.626, 20.268]]}, "run_times": ["melt and quench of 2 cells with the learned potential PET-MAD, 64 runs (172 atoms): 2,895 to 4,950 s each on 4 vCPUs (AMD EPYC, Intel Xeon).", "r²SCAN relaxation, 128 runs (172 atoms): 465 to 4,455 s each on 16 vCPUs (AMD EPYC, Intel Xeon).", "HSE06 single point, 4 runs (172 atoms): 569 to 924 s each on 16 vCPUs (AMD EPYC)."]}